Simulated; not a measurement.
{"formula": "Ca2AuBi", "space_group": "P4/mmm", "property": "plasma frequency and Fermi velocity", "method": {"name": "r²SCAN+rVV10", "program": "The DFT code and BoltzTraP2 26.3.1", "known_error": "In our tests on 28 metals, its plasma frequencies missed the measured ones by 13% in the median and were mostly too high, most of all in the magnets Fe and FeSn, at 1.7 and 2.6 times the measured."}, "notes": ["BoltzTraP2 interpolated the bands from 192 irreducible k-points. The sums over the Fermi surface are at 300 K, without spin–orbit coupling. The plasma frequency is Drude's, unscreened. All electrons are taken to have one mean free path λ, which isn't calculated. Correlations that make electrons heavier are left out."], "values": {"plasma_frequency_eV": 6.02, "rms_fermi_velocity_1e5_m_per_s": 9.95, "resistivity_times_mean_free_path_1e-16_ohm_m2": 14.0, "lowest_plasma_frequency_eV": 2.97, "highest_plasma_frequency_eV": 7.06, "resistivity_times_mean_free_path_along_best_axis_1e-16_ohm_m2": 10.3, "resistivity_times_mean_free_path_along_worst_axis_1e-16_ohm_m2": 53.3}, "structure": {"cell": {"a": 3.703, "c": 7.694}, "sites": [["Ca", "2g", 0, 0, 0.2262], ["Au", "1c", 0.5, 0.5, 0], ["Bi", "1d", 0.5, 0.5, 0.5]], "relaxed_in": "r²SCAN+rVV10", "starting_structure": "a calculated one from the Open Quantum Materials Database"}, "ground_state": {"method": "r²SCAN+rVV10", "program": "dft", "energy_above_hull_meV_per_atom": 123, "magnetic_order": "none"}, "notes_on_the_results": {"notes": ["The plasma frequency is 7.06 eV in the ab plane and 2.97 along c, with a root mean square of 6.02. On their own k-mesh, these sums have 0.37 states per eV and atom at the Fermi level.", "The resistivity times λ is 10.3 × 10⁻¹⁶ Ω m² in the ab plane and 53.3 along c, with a harmonic mean of 14.0.", "The remaining notes are on the crystal's structure and ground state.", "Another structure of this formula, one from our own calculations in space group P2_1/m, lies 113 meV per atom below the crystal."]}, "run_times": {"this_property": ["r²SCAN+rVV10 single point with band energies, 3 runs (4 atoms, 432 k-points): from 10 s (bands at 192 k-points) to 38 s (bands at 320 k-points) on 4 vCPUs, summing to 60 s.", "BoltzTraP2, band interpolation and Boltzmann transport, 2 runs (4 atoms, 4 bands): 8 s (75 irreducible k-points) and 9 s (192 irreducible k-points) on 4 vCPUs (Intel Xeon).", "Together these used 5.1 vCPU-minutes."]}}